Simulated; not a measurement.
{"title": "Selective deposition: Hf(NMe₂)₄ [tetrakis(dimethylamido)hafnium] on a layer of the inhibitor thiophene on bare Cu(111)", "layer": {"each_molecule_binds_by": "thiophene → C₄H₃S* + ½ H₂", "molecules_in_the_full_cell": 7, "molecules_per_nm2": 4.7, "note": "The layer is taken as given here, whether or not it would form and last at a process's temperature."}, "notation": "A star marks what is bound to the surface, and an inhibitor's group is written as its formula in square brackets.", "series": [{"series": "Selective deposition: Hf(NMe₂)₄ [tetrakis(dimethylamido)hafnium] on a layer of thiophene on each surface", "what_changes": "the surface"}, {"series": "Selective deposition: each precursor on a layer of thiophene on bare Cu(111)", "what_changes": "the precursor"}, {"series": "Selective deposition: Hf(NMe₂)₄ [tetrakis(dimethylamido)hafnium] on a layer of each inhibitor on bare Cu(111)", "what_changes": "the inhibitor"}], "method": {"slab": "The slab was cut from the bulk crystal, with 4 atomic layers. The lowest 2 are held at the bulk's places. Its pattern was then repeated in a wider cell. Learned potentials proposed the layer's packing. For this record DFT relaxed all but the 54 held atoms of the slab's 164 (Cu₁₀₈C₂₈H₂₁S₇), in a periodic cell of 13.08 by 13.08 Å at 120° (1.48 nm²) that is 30 Å high. Those atoms and that height are the full layer's.", "dft": "Plane-wave PAW DFT, with a cutoff of 510 eV (around which the plane waves fade out), a 2×2 mesh of k-points shifted from Γ by 0.5 and 0.5 of a step, Gaussian smearing of 0.2 eV and a dipole correction. Each gas is one molecule in a box, at the same cutoff. Structures were converged on r²SCAN+rVV10's own forces, to 0.05 eV/Å, or at worst 0.1, unless a doubt says otherwise, by our optimiser, in which a learned potential only chooses the next point. Each energy is then a single point with a search for lower electronic states, magnetic ones included. The values in optB88-vdW and rev-vdW-DF2 are such single points on r²SCAN+rVV10's structures, and not those methods' own minima or saddles.", "search": "The structures were proposed by the potential PET-MAD (PET-MAD-S 1.6, learned from r²SCAN without spin), with D3(BJ) added. For binding, the whole precursor was dropped on the layer from up to 28 starts, and the lowest were briefly annealed with the layer. A reaction's own start counts as bound too, unless the potential's way in to it has a hump that would hinder it. A lower start behind such a hump is noted, or listed as a reaction if it binds by over 1.8 eV. Each search's energies count from the lowest, in DFT, of a few forms of the layer alone, among them any lower one that it had itself made. These reactions were searched, unless a note says otherwise: up to three sorts with the face itself, at the roomiest places that the layer leaves, and the likeliest of a few sorts of attack on the inhibitor. For each, the precursor was lowered into the layer from up to 28 starts, held with its bonds half made, and annealed. The lowest structures were climbed to saddles, or scanned along those bonds. Where the top was low, the precursor was also drawn back out by stages, to look for a higher point on its way in. DFT then converged the best path's top and its products, but didn't follow the path between them. A saddle has a negative curvature in DFT along the reacting bonds, and may have soft unstable motions besides. Where none was reached, the top is a structure that springs held, without the springs' energy, which can lie above or below the true saddle. Where the way in has a top too, the values are for the one whose free energy at 500 K is estimated to be higher, and each rate takes whichever is higher by its own method and temperature. A second learned potential also annealed some of the best structures, and its structure is used where DFT found that clearly lower. A lower pose or path, or another reaction altogether, may exist.", "states": "All of these are r²SCAN+rVV10's, unless a key names another method. An atom's number is its place in the cell, and a bonded neighbour is any atom within about 1.3 times the sum of the covalent radii, which at a saddle can be a mere contact. Energies count from the surface before the step, with any arriving gas far away. The dipole is the whole cell's, and is positive where its positive end is on top. The room above a site is the mean distance to the inhibitors' nearest heavy atom from points 1.5, 3 and 4.5 Å above it, each counted up to 6 Å. Positions are those of the precursor and the atoms that hold it, with the vacuum along +z.", "rates": "Rates are by transition-state theory, from each named method's energies on r²SCAN+rVV10's structures, with a value for each temperature. The spread is the range of the methods' logarithms. rev-vdW-DF2 and optB88-vdW are close kin, so their agreement shows little. Gases are ideal, with their translation, rigid rotation, symmetry number and spin. Estimated vibrations come from a rule of ours, which turns a gas's rigid motions into soft vibrations and is fitted to calculated ones, so their prefactors are only typical ones. On 919 calculated states, most of them outside that fit, it misses the free energy's thermal part by 12% on average (about 13-fold in a rate at 280 °C), and by far more with bulky ligands, so it's shifted to match a like calculated state where there is one. For a bulky precursor that is bonded or reacting on an insulator's layer, that shift instead comes from fits of ours to how tightly its structure is held, made on about 4,000 calculated states. With each face left out in turn, they miss those states' thermal part by 5% on average (about threefold in a rate at 250 °C). They're less sure in the most crowded states, and at a top that is no saddle. On a conductor's layer the same fits are used, and are less sure, since they were made on insulators. They're corrected there by half of their mean miss on the clean face, for that precursor or else for others. Every site is taken to cover 0.2 nm², to match the calculated one, to ignore its neighbours and to trap each molecule that strikes it while it's empty. Desorption follows from that by detailed balance. “At once” marks a constant over kT/h, about 10¹³ s⁻¹, where this theory fails and no spread is given. A reaction's rate is how fast an unreacted site is converted for good, if that were its only reaction. A product can fall back until its by-product leaves, or until a further step uses it up, which is assumed to take a second. Only the time that a site spends unreacted is counted, so a rate can exceed that step's. An H atom that splits off an arriving molecule on a metal is assumed not to return. The rate includes the wait for a molecule, so it can't exceed the collisions, and methods that all reach that limit may still differ on the barrier. Tunnelling, other conformers and a weakly bound molecule's free gliding are left out, so the spread isn't the whole error. These are single steps on an ideal face, and not rates of growth."}, "known_errors": ["This method's transition states missed our check against measurements: r²SCAN+rVV10 put 18 of 19, mostly of small molecules on silicon and metals, lower against the gas than experiments do, and was off by 0.38 eV on average (76% of their mean size, or 3.7 decades in a rate at 250 °C), and rev-vdW-DF2 by 0.30 eV (59%). A second check judged r²SCAN+rVV10's mean errors by pass marks that we fixed beforehand. Its measurements are mostly of small molecules, and its desorptions mostly of weakly bound ones, near 200 K. The 55 free-energy barriers to desorption from metals were 22% off, mostly too high, which passes, but is no better than guessing one value for all (rev-vdW-DF2 was 30% off, mostly too low, and misses). Without Au and Ag r²SCAN+rVV10's error is 32%, which would miss. The 31 on bare oxides and graphite were 18% off, which passes (rev-vdW-DF2 was 29% off, and misses). The 20 prefactors of desorption were 1.5 decades off, mostly too high, which only just passes, but is no better than guessing one value for all. The 16 free-energy barriers to a first reaction on metals were 26% off, mostly too low, which misses (rev-vdW-DF2 was 26% off, mostly too low, and misses). The 14 free-energy barriers to a layer's decomposition on metals were 51% off, mostly too high, which misses, and is no better than guessing one value for all (rev-vdW-DF2 was 50% off, and misses). The worst was four times too high, in a perfect layer that left its fragments no free site, and 3 more layers gave no value. The 10 chances that a precursor reacts at a collision were 4.2 decades off, too high in 8, which misses, and is no better than guessing one value for all (rev-vdW-DF2 was 4.0 decades off, too high in 8, and misses). About half of those references are our estimates from the dose that saturates a face, whereas the calculation is for its best site. The 12 chances that H₂ or CH₄ reacts at a collision with a metal were 1.6 decades off, too high in 12, which passes (rev-vdW-DF2 was 1.0 decades off, too high in 10, and passes). The 43 full layers' densities were 27% off, which misses. On metals the outcome was right for 42 of 43 molecules that react on heating, and 18 of 27 that leave whole, which misses. Another 5 of its slowest cases hadn't ended. No rate was checked for a precursor of Mo, Ru or Hf, on a native oxide, or for any precursor on a layer.", "The layer is one packing in a small periodic cell, on an ideal slab, and a missing molecule repeats in every cell. A real layer has a range of gaps, and boundaries and dirt, and can spread aside to make room. A co-reactant can also change it, as by hydrolysing a silane's remaining ligands. So these numbers don't say whether a real film grows. No barrier in a layer has been checked against a measurement.", "Forty cases on layers were searched again, from another seed and with twice the effort. In r²SCAN+rVV10, 76 bound states moved by 0.06 eV on average (5% of the binding), and three were lower by 0.2 to 0.9 eV. 126 reactions' tops moved by 0.15 eV (13% of their mean distance from the gas's level): 12 were lower by 0.2 to 1.3 eV, and 14 higher by 0.2 to 1.0. So the fastest rate at 250 °C moved over a hundredfold on 17 of 75 faces. Both searches share their potentials and their rules for sites, and can miss the same path.", "Outside the rates, energies are electronic ones, extrapolated to no smearing, with no zero-point, thermal or entropy terms and no spin–orbit coupling. They hold for this slab and coverage, and the slab's size wasn't varied for this case.", "These are calculated steps on ideal slabs, and no forecast of whether or where a film grows, even where the methods agree. A rule that we built on such steps called 22 of 50 published cases of selective deposition rightly (44%), where always saying “no selectivity” gets 25."], "on_the_full_layer": {"the_layer_alone": {"room_above_the_roomiest_site_Å": 2.2, "work_function_eV": 3.19, "dipole_e_Å": 1.43}, "binding": {"value": {"quantity": "adsorption energy of the whole precursor, which is negative where it binds", "eV": {"r²SCAN+rVV10": -0.61, "optB88-vdW": -0.72, "rev-vdW-DF2": -0.47}, "agreement": "The slab's 3 methods with dispersion agree on the sign, and span 0.25 eV, or 41% of r²SCAN+rVV10's value."}, "held_by": "no bond or hydrogen bond, going by distances", "shortest_distances_Å": {"its Hf to an inhibitor's H": 3.35}, "height_of_its_Hf_above_the_undisturbed_layer's_highest_heavy_atom_Å": 3.7, "bader_charge_of_the_bound_molecule_e": 0.0}, "reactions": [{"sort": "scission of one of its C–H bonds", "equation": "Hf(NMe₂)₄ → C₈H₂₃HfN₄* + H*, by C–H scission", "outcome": "DFT converged a saddle.", "doubts": ["Some of these results are doubtful; see the notes after them."], "values": [{"quantity": "energy of the saddle, from the layer and the gas apart", "eV": {"r²SCAN+rVV10": 1.26, "optB88-vdW": 1.21, "rev-vdW-DF2": 1.49}, "agreement": "The slab's 3 methods with dispersion agree on the sign, and span 0.28 eV, or 22% of r²SCAN+rVV10's value."}, {"quantity": "barrier, from the bound precursor to the saddle", "eV": {"r²SCAN+rVV10": 1.87, "optB88-vdW": 1.93, "rev-vdW-DF2": 1.96}, "agreement": "The slab's 3 methods with dispersion span 0.09 eV, or 5% of r²SCAN+rVV10's value."}, {"quantity": "reaction energy with all the products on the surface, from the layer and the gas apart", "eV": {"r²SCAN+rVV10": 0.8, "optB88-vdW": 0.63, "rev-vdW-DF2": 0.96}, "agreement": "The slab's 3 methods with dispersion agree on the sign, and span 0.33 eV, or 41% of r²SCAN+rVV10's value."}], "states": [{"state": "the reaction's top", "energy_eV": 1.26, "lengths_Å": {"C166–H169": 1.72, "H169–Cu89": 1.7, "C166–Cu89": 2.89}, "height_of_its_Hf_above_the_undisturbed_layer's_highest_heavy_atom_Å": 1.5, "bonded_neighbours_Å": {"Cu89": "H169 1.70, 9 Cu at 2.45 to 2.54", "C166": "H171 1.08, H170 1.09, N167 1.32", "H169": "Cu89 1.70"}, "bader_charges_e": {"Cu89": 0.08, "C166": 0.57, "H169": -0.2}, "work_function_eV": 2.96, "dipole_e_Å": 1.62}, {"state": "the products on the surface", "energy_eV": 0.8, "lengths_Å": {"C166–H169": 3.41, "H169–Cu89": 1.69, "C166–Cu89": 3.96}, "height_of_its_Hf_above_the_undisturbed_layer's_highest_heavy_atom_Å": 2.4, "bonded_neighbours_Å": {"Cu89": "H169 1.69, 9 Cu at 2.46 to 2.54", "C166": "H171 1.08, H170 1.09, N167 1.28", "H169": "Cu89 1.69, Cu94 1.70, Cu93 1.73"}, "bader_charges_e": {"Cu89": 0.08, "C166": 0.72, "H169": -0.3}, "work_function_eV": 2.32, "dipole_e_Å": 2.15}], "positions_Å": {"the reaction's top": "Cu89 7.23 5.02 12.14; Hf165 6.66 3.09 17.76; C166 7.51 4.73 15.00; N167 6.69 4.04 15.78; C168 5.29 4.40 15.62; H169 7.71 4.04 13.44; H170 7.17 5.68 14.59; H171 8.57 4.62 15.15; H172 5.11 5.43 15.92; H173 4.64 3.73 16.19; H174 4.98 4.29 14.56; C175 9.16 2.26 19.42; N176 7.93 1.85 18.77; C177 7.63 0.48 19.14; H178 10.01 1.65 19.09; H179 9.38 3.31 19.21; H180 9.09 2.15 20.52; H181 6.71 0.13 18.68; H182 7.51 0.38 20.23; H183 8.43 -0.21 18.84; C184 8.40 5.57 18.07; N185 7.29 4.82 18.61; C186 6.82 5.41 19.84; H187 8.87 5.05 17.23; H188 9.19 5.72 18.83; H189 8.09 6.56 17.71; H190 6.46 6.44 19.68; H191 6.01 4.83 20.28; H192 7.63 5.47 20.58; C193 3.96 4.15 18.70; N194 4.85 3.01 18.69; C195 4.30 1.92 19.47; H196 3.69 4.43 19.72; H197 4.44 5.02 18.24; H198 3.03 3.96 18.15; H199 4.99 1.07 19.51; H200 4.10 2.22 20.51; H201 3.35 1.55 19.05"}, "notes_on_the_results": {"doubts": ["Its saddle wasn't followed down to the reactants and the products.", "Its product has a HfC₈H₂₃N₄ with no bond to the face or the layer. Whether that would stay wasn't calculated.", "The search moved inhibitors by up to 2.8 Å across the face, and the energies include that. No barrier to those moves was calculated, so the layer may block more than this shows."]}}, {"sort": "scission of its Hf–NMe₂ bond", "equation": "Hf(NMe₂)₄ → Hf(NMe₂)₃* + NMe₂*", "outcome": "Its products didn't keep their bonds as DFT relaxed them."}, {"sort": "an attack at the S that anchors the inhibitor, with a ligand going to the face's Cu", "equation": "[C₄H₃S]* + Hf(NMe₂)₄ → NMe₂* + [C₄H₃S]Hf(NMe₂)₃*", "outcome": "Its products didn't keep their bonds as DFT relaxed them."}], "rates": {"celsius": [150, 250, 350], "gas_pressure_Pa": 10, "log10_collisions_with_a_site_per_second": [4.1, 4.1, 4.0], "the_whole_molecule": {"vibrations": "estimated", "entropy_of_adsorption_J_per_mol_K_at_250_C_and_1_bar": -215, "desorption": {"log10_rate_constant_per_second": {"r²SCAN+rVV10": ["at once", "at once", "at once"], "rev-vdW-DF2": ["at once", "at once", "at once"], "optB88-vdW": [11.8, "at once", "at once"]}}, "log10_share_of_sites_taken_if_it_did_not_react": {"r²SCAN+rVV10": [-9.0, -10.2, -11.0], "rev-vdW-DF2": [-10.7, -11.6, -12.2], "optB88-vdW": [-7.7, -9.1, -10.1], "spread": [3.0, 2.5, 2.1]}}, "reactions": [{"equation": "Hf(NMe₂)₄ → C₈H₂₃HfN₄* + H*, by C–H scission", "note": "By r²SCAN+rVV10 at 150 °C its H could return within a second, so its rate holds only if that H is carried off.", "vibrations": "estimated", "over_its_transition_state_from_the_bound_molecule": {"log10_prefactor_per_second_at_250_C": 10.2, "arrhenius_activation_energy_eV_at_250_C": {"r²SCAN+rVV10": 1.75, "rev-vdW-DF2": 1.83, "optB88-vdW": 1.8}, "log10_rate_constant_per_second": {"r²SCAN+rVV10": [-10.6, -6.7, -4.0], "rev-vdW-DF2": [-11.6, -7.5, -4.6], "optB88-vdW": [-11.3, -7.2, -4.4], "spread": [1.0, 0.8, 0.6]}}, "log10_reverse_rate_constant_per_second": {"r²SCAN+rVV10": [5.4, 6.5, 7.3], "rev-vdW-DF2": [4.6, 5.9, 6.8], "optB88-vdW": [4.0, 5.4, 6.4], "spread": [1.4, 1.1, 0.9]}, "log10_chance_that_a_colliding_molecule_reacts_before_it_leaves": {"r²SCAN+rVV10": [-23.8, -21.0, -19.0], "rev-vdW-DF2": [-26.5, -23.2, -20.9], "optB88-vdW": [-23.1, -20.4, -18.6], "spread": [3.4, 2.8, 2.3]}, "log10_rate_per_site_per_second": {"r²SCAN+rVV10": [-19.6, -16.9, -15.0], "rev-vdW-DF2": [-22.4, -19.1, -16.8], "optB88-vdW": [-19.0, -16.3, -14.5], "spread": [3.4, 2.8, 2.3]}}]}}, "on_the_layer_with_one_molecule_missing": {"the_layer_alone": {"room_above_the_roomiest_site_Å": 2.9, "work_function_eV": 3.3, "dipole_e_Å": 1.34}, "binding": {"value": {"quantity": "adsorption energy of the whole precursor, which is negative where it binds", "eV": {"r²SCAN+rVV10": -0.86, "optB88-vdW": -1.01, "rev-vdW-DF2": -0.69}, "agreement": "The slab's 3 methods with dispersion agree on the sign, and span 0.32 eV, or 37% of r²SCAN+rVV10's value."}, "held_by": "no bond or hydrogen bond, going by distances", "shortest_distances_Å": {"its Hf to an inhibitor's H": 3.14}, "height_of_its_Hf_above_the_undisturbed_layer's_highest_heavy_atom_Å": 2.6, "bader_charge_of_the_bound_molecule_e": 0.0}, "reactions": [{"sort": "scission of one of its C–H bonds", "equation": "Hf(NMe₂)₄ → C₈H₂₃HfN₄* + H*, by C–H scission", "outcome": "DFT converged a saddle, which in the learned potential leads from the whole precursor to the products. On the way in between the inhibitors, the potential found no hump that lay above both its own top of the reaction and a level 1.1 eV under the gas.", "doubts": ["Some of these results are doubtful; see the notes after them."], "values": [{"quantity": "energy of the saddle, from the layer and the gas apart", "eV": {"r²SCAN+rVV10": 0.38, "optB88-vdW": 0.21, "rev-vdW-DF2": 0.54}, "agreement": "The slab's 3 methods with dispersion agree on the sign, and span 0.33 eV, or 87% of r²SCAN+rVV10's value."}, {"quantity": "barrier, from the bound precursor to the saddle", "eV": {"r²SCAN+rVV10": 1.24, "optB88-vdW": 1.23, "rev-vdW-DF2": 1.24}, "agreement": "The slab's 3 methods with dispersion span 0.01 eV, or 1% of r²SCAN+rVV10's value."}, {"quantity": "reaction energy with all the products on the surface, from the layer and the gas apart", "eV": {"r²SCAN+rVV10": 0.08, "optB88-vdW": -0.16, "rev-vdW-DF2": 0.19}, "agreement": "The slab's 3 methods with dispersion disagree on the sign, and span 0.35 eV, about a value near zero."}], "states": [{"state": "the reaction's top", "energy_eV": 0.38, "lengths_Å": {"C158–H161": 1.88, "H161–Cu86": 1.66, "C158–Cu86": 2.85}, "height_of_its_Hf_above_the_undisturbed_layer's_highest_heavy_atom_Å": 1.6, "bonded_neighbours_Å": {"Cu86": "H161 1.66, 9 Cu at 2.47 to 2.56", "C158": "H163 1.09, H162 1.09, N159 1.33", "H161": "Cu86 1.66"}, "bader_charges_e": {"Cu86": 0.07, "C158": 0.53, "H161": -0.23}, "work_function_eV": 2.73, "dipole_e_Å": 1.81}, {"state": "the products on the surface", "energy_eV": 0.08, "lengths_Å": {"C158–H161": 3.14, "H161–Cu86": 1.7, "C158–Cu86": 3.46}, "height_of_its_Hf_above_the_undisturbed_layer's_highest_heavy_atom_Å": 2.2, "bonded_neighbours_Å": {"Cu86": "H161 1.70, 9 Cu at 2.48 to 2.55", "C158": "H163 1.09, H162 1.09, N159 1.29", "H161": "Cu84 1.70, Cu86 1.70, Cu87 1.76"}, "bader_charges_e": {"Cu86": 0.06, "C158": 0.68, "H161": -0.31}, "work_function_eV": 2.21, "dipole_e_Å": 2.24}], "positions_Å": {"the reaction's top": "Cu86 0.74 1.23 12.18; Hf157 1.49 0.59 17.88; C158 0.53 1.44 15.02; N159 1.17 0.53 15.76; C160 1.06 -0.87 15.35; H161 1.35 2.09 13.46; H162 -0.34 1.16 14.42; H163 0.57 2.47 15.33; H164 0.04 -1.25 15.37; H165 1.68 -1.50 16.00; H166 1.46 -1.00 14.33; C167 0.49 3.27 18.10; N168 1.58 2.46 18.61; C169 2.49 3.20 19.45; H170 0.84 4.08 17.45; H171 -0.22 2.67 17.52; H172 -0.09 3.73 18.92; H173 2.97 4.02 18.90; H174 3.27 2.56 19.85; H175 1.95 3.66 20.30; C176 -0.51 -1.64 18.45; N177 -0.18 -0.24 18.67; C178 -1.11 0.38 19.60; H179 0.16 -2.09 17.71; H180 -1.53 -1.75 18.06; H181 -0.44 -2.22 19.37; H182 -0.85 1.42 19.76; H183 -2.14 0.33 19.22; H184 -1.09 -0.13 20.57; C185 3.12 -1.93 18.85; N186 3.06 -0.53 18.47; C187 4.33 0.14 18.71; H188 2.16 -2.42 18.68; H189 3.87 -2.46 18.25; H190 3.38 -2.05 19.91; H191 4.32 1.16 18.32; H192 4.57 0.18 19.78; H193 5.15 -0.38 18.21"}, "notes_on_the_results": {"doubts": ["Its product has a HfC₈H₂₃N₄ with no bond to the face or the layer. Whether that would stay wasn't calculated."]}}, {"sort": "scission of its Hf–NMe₂ bond", "equation": "Hf(NMe₂)₄ → Hf(NMe₂)₃* + NMe₂*"}, {"sort": "an attack at the S that anchors the inhibitor, with a ligand going to the face's Cu", "equation": "[C₄H₃S]* + Hf(NMe₂)₄ → NMe₂* + [C₄H₃S]Hf(NMe₂)₃*", "outcome": "Its products didn't keep their bonds as DFT relaxed them."}], "rates": {"celsius": [150, 250, 350], "gas_pressure_Pa": 10, "log10_collisions_with_a_site_per_second": [4.1, 4.1, 4.0], "the_whole_molecule": {"vibrations": "estimated", "entropy_of_adsorption_J_per_mol_K_at_250_C_and_1_bar": -215, "desorption": {"log10_prefactor_per_second_at_250_C": 19.1, "arrhenius_activation_energy_eV_at_250_C": {"r²SCAN+rVV10": 0.75, "optB88-vdW": 0.9}, "log10_rate_constant_per_second": {"r²SCAN+rVV10": [10.1, 11.9, 13.0], "rev-vdW-DF2": [12.2, "at once", "at once"], "optB88-vdW": [8.3, 10.4, 11.8], "spread": [3.9, null, null]}}, "log10_share_of_sites_taken_if_it_did_not_react": {"r²SCAN+rVV10": [-6.0, -7.8, -9.0], "rev-vdW-DF2": [-8.0, -9.4, -10.4], "optB88-vdW": [-4.2, -6.3, -7.7], "spread": [3.8, 3.1, 2.7]}}, "reactions": [{"equation": "Hf(NMe₂)₄ → C₈H₂₃HfN₄* + H*, by C–H scission", "note": "By r²SCAN+rVV10 at 150 °C its H could return within a second, so its rate holds only if that H is carried off.", "vibrations": "estimated", "over_its_transition_state_from_the_bound_molecule": {"log10_prefactor_per_second_at_250_C": 11.3, "arrhenius_activation_energy_eV_at_250_C": {"r²SCAN+rVV10": 1.11, "rev-vdW-DF2": 1.1, "optB88-vdW": 1.1}, "log10_rate_constant_per_second": {"r²SCAN+rVV10": [-1.9, 0.6, 2.4], "rev-vdW-DF2": [-1.8, 0.7, 2.4], "optB88-vdW": [-1.7, 0.8, 2.5], "spread": [0.2, 0.2, 0.1]}}, "log10_reverse_rate_constant_per_second": {"r²SCAN+rVV10": [7.8, 8.5, 9.1], "rev-vdW-DF2": [7.2, 8.0, 8.7], "optB88-vdW": [6.9, 7.8, 8.5], "spread": [0.9, 0.7, 0.6]}, "log10_chance_that_a_colliding_molecule_reacts_before_it_leaves": {"r²SCAN+rVV10": [-12.0, -11.2, -10.7], "rev-vdW-DF2": [-14.0, -12.8, -12.0], "optB88-vdW": [-10.1, -9.7, -9.3], "spread": [3.9, 3.1, 2.7]}, "log10_rate_per_site_per_second_if_it_were_the_only_reaction": {"r²SCAN+rVV10": [-7.9, -7.1, -6.6], "rev-vdW-DF2": [-9.9, -8.7, -7.9], "optB88-vdW": [-5.9, -5.6, -5.3], "spread": [4.0, 3.1, 2.6]}}, {"equation": "Hf(NMe₂)₄ → Hf(NMe₂)₃* + NMe₂*"}]}}, "run_times": ["annealing of the layer with the learned potential PET-MAD and D3(BJ), 2 runs (156 to 164 atoms): 727 to 735 s each on 16 vCPUs (AMD EPYC).", "search for the precursor's poses on the layer with the learned potential PET-MAD and D3(BJ), 2 runs (193 to 201 atoms): 1,481 to 1,735 s each on 16 vCPUs (AMD EPYC).", "search for the precursor's reaction in the layer with the learned potential PET-MAD and D3(BJ), 6 runs (193 to 201 atoms): 2,908 to 8,683 s each on 16 vCPUs (AMD EPYC, Intel Xeon).", "r²SCAN+rVV10 relaxation of a molecule in the DFT code, with the learned potential PET-MAD choosing the steps (37 atoms): 169 s on 16 vCPUs (AMD EPYC).", "r²SCAN+rVV10 single point of a molecule in the DFT code, with a search for lower electronic states (37 atoms): 47 s on 16 vCPUs (AMD EPYC).", "r²SCAN+rVV10 relaxation, with the learned potential PET-MAD choosing the steps, 17 runs (156 to 201 atoms): 69 to 2,967 s each on 16 vCPUs (AMD EPYC, Intel Xeon).", "anneals by molecular dynamics, and relaxations with a learned potential, and not DFT, 8 runs (193 to 201 atoms): 141 to 258 s each on one shared H100.", "r²SCAN+rVV10 single point, with a search for lower electronic states, 9 runs (156 to 201 atoms): 1,369 to 7,667 s each on 16 vCPUs (AMD EPYC, Intel Xeon).", "r²SCAN+rVV10 search for a saddle in the DFT code, with the learned potential PET-MAD choosing the steps, 6 runs (193 to 201 atoms): 824 to 2,747 s each on 16 vCPUs (Intel Xeon).", "a run of the DFT code that needed more memory, 10 runs (193 to 201 atoms): 1,039 to 2,099 s each on 16 vCPUs (AMD EPYC, Intel Xeon).", "r²SCAN+rVV10 single point, with a search for lower electronic states (201 atoms): 1,372 s on 32 vCPUs (AMD EPYC).", "rev-vdW-DF2 single point, with a search for lower electronic states, 5 runs (156 to 201 atoms): 971 to 1,798 s each on 16 vCPUs (AMD EPYC, Intel Xeon).", "optB88-vdW single point, with a search for lower electronic states, 6 runs (156 to 201 atoms): 654 to 2,790 s each on 16 vCPUs (AMD EPYC, Intel Xeon).", "rev-vdW-DF2 single point of a molecule in the DFT code, with a search for lower electronic states (37 atoms): 23 s on 16 vCPUs (AMD EPYC).", "optB88-vdW single point of a molecule in the DFT code, with a search for lower electronic states (37 atoms): 24 s on 16 vCPUs (AMD EPYC).", "rev-vdW-DF2 single point, with a search for lower electronic states, 5 runs (193 to 201 atoms): 583 to 1,226 s each on 32 vCPUs (AMD EPYC, Intel Xeon).", "optB88-vdW single point, with a search for lower electronic states, 4 runs (193 atoms): 585 to 1,675 s each on 32 vCPUs (AMD EPYC, Intel Xeon)."]}